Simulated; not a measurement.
{"formula": "Cr2P3TeO12", "space_group": "Cc", "property": "refractive index and optical absorption", "method": {"name": "r²SCAN+U by independent particles, moved to HSE06's gap, without excitons, local fields, phonons or spin–orbit coupling", "program": "dft", "known_error": "We have no test on magnets, and in our tests on 54 other crystals with direct gaps over 1.2 eV, it missed the refractive index measured below the gap by 3% on average."}, "notes": ["In a magnet one shift for all transitions is crude, and those within an ion's own shell, which colour many such crystals, are missing. If p, d or f levels of Te form a band edge, spin–orbit coupling mixes them, which can brighten a weak or forbidden transition, though not one that parity forbids.", "Spin–orbit coupling, which is left out, narrows the band gap by an estimated 0.17 eV, and may move the onsets by as much.", "The onsets share the error of HSE06's gap. In our tests on 44 magnetic insulators of 3d metals, HSE06 missed the measured gap, mostly an edge of absorption, by 0.7 eV on average, and was usually too wide.", "The remaining notes are on the crystal's structure and ground state.", "In our tests on oxides, the gap in r²SCAN with a U missed measured ones by 0.5 eV on average, and was about as often too wide as too narrow.", "With spin–orbit coupling a gap in r²SCAN+U is usually too narrow, so it needn't be nearer the real one than the gap without.", "r²SCAN+U can choose the wrong magnetic order, or give one to a crystal that really has none."], "caution": "The crystal's structure or ground state is in some doubt; see the notes after the results.", "values": {"refractive_index_at_long_wavelengths": 1.92, "electronic_permittivity": 3.69, "refractive_index_at_589_nm": 2.0, "refractive_index_at_589_nm_by_polarisation": {"along b": 1.9, "along a": 1.95, "perpendicular to the ab plane": 2.14}, "birefringence_at_long_wavelengths": 0.208, "birefringence_at_589_nm": 0.246, "abbe_number": null, "onset_of_direct_absorption_at_1_per_μm_eV": 2.41, "onset_above_band_gap_eV": 0.37, "onset_of_direct_absorption_at_10_per_μm_eV": 3.31, "direct_absorption_at_589_nm_per_μm": 0, "efficiency_of_an_ideal_solar_cell_0.5_μm_thick_by_direct_absorption_percent": 5.0}, "structure": {"cell": {"a": 14.691, "b": 8.459, "c": 8.726, "beta": 122.79}, "sites": [["Cr", "4a", 0, 0.2469, 0], ["Cr", "4a", 0.2047, 0.2514, 0.6169], ["P", "4a", 0.1018, 0.4592, 0.8013], ["P", "4a", 0.2405, 0.115, 0.2896], ["P", "4a", 0.462, 0.3851, 0.8219], ["Te", "4a", 0.3608, 0.2348, 0.0747], ["O", "4a", 0.0128, 0.3423, 0.7962], ["O", "4a", 0.0342, 0.45, 0.1254], ["O", "4a", 0.0578, 0.181, 0.4963], ["O", "4a", 0.1476, 0.188, 0.1171], ["O", "4a", 0.1589, 0.45, 0.4772], ["O", "4a", 0.187, 0.3486, 0.8066], ["O", "4a", 0.2472, 0.1523, 0.4637], ["O", "4a", 0.2489, 0.0628, 0.7742], ["O", "4a", 0.3438, 0.1921, 0.3013], ["O", "4a", 0.3613, 0.3076, 0.8077], ["O", "4a", 0.4548, 0.4344, 0.3367], ["O", "4a", 0.4607, 0.3551, 0.6499]], "relaxed_in": "r²SCAN+U (U = 1 eV on Cr)", "starting_structure": "a calculated one from the Materials Project"}, "ground_state": {"method": "r²SCAN+U", "program": "dft", "energy_above_hull_meV_per_atom": 94, "magnetic_order": "ferrimagnetic"}, "notes_on_the_results": {"notes": ["Every transition is moved up by 0.95 eV, which makes the least direct gap 2.31 eV, as in HSE06. The band gap in HSE06 is 2.04 eV, and without a phonon or the flip of a spin nothing is absorbed between the two.", "The transition across r²SCAN+U's least direct gap, at Γ, is forbidden or nearly so: its Kane energy 2|p|²/m is under 0.01 eV. No transition at that point up to 3.0 eV higher has a mean Kane energy of 1 eV.", "The polarisations' onsets lie close together: their spread, from where one reaches 1 per μm to where all do, is 0.01 eV.", "Up to 9 eV, the mean ε₂, smoothed by 0.1 eV, has peaks of 1.2 at 3.4 eV, 1.8 at 4.8 eV and 3.9 at 6.7 eV.", "The mean index rises by 0.0551 from 656 to 486 nm, for an Abbe number of 18.1, which doesn't count, since the crystal absorbs at or near those wavelengths.", "Sunlight (AM1.5G) offers 13.7 mA/cm² above the band gap of 2.04 eV, of which a film 500 nm thick on a mirror, with no reflection at its front, absorbs 3.2 by direct transitions. With only the radiative loss of a perfect absorber with that gap, a film's efficiency would be 5.0%.", "The remaining notes are on the crystal's structure and ground state.", "The crystal's relaxation began in space group R-3c with 36 atoms in the primitive cell, and didn't keep that symmetry.", "The ground state's band edges weren't searched for again with spin–orbit coupling, so its gap with that may be too wide."]}, "run_times": {"this_property": ["HSE06 single point with band energies (36 atoms, 16 k-points, bands at 4 k-points, spin-polarised): 2.4 min on 16 vCPUs (AMD EPYC).", "r²SCAN+U single point with independent-particle optics (36 atoms, 100 k-points, 253 bands, k·p interpolation between the k-points, spin-polarised): 4.2 min on 16 vCPUs (Intel Xeon).", "r²SCAN+U single point with independent-particle optics (36 atoms, 100 k-points, 1 k-point for the optics, 66 empty bands, spin-polarised): 2.0 min on 16 vCPUs (AMD EPYC).", "Together these used 2.3 vCPU-hours."]}}